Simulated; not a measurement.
{"formula": "Ba4Au2Zn", "space_group": "Cm", "property": "Mössbauer parameters", "of": {"nucleus": "197Au"}, "method": {"name": "r²SCAN", "program": "dft", "known_error": "Those of linear gold(I) were 11 to 38% too small, and those of square-planar gold(III) up to 1.9 mm/s off, most of all where the measured one is near zero. These runs use the DFT code's usual PAW data, as the ground state did."}, "notes": ["The hyperfine field rests on the calculated magnetic order, leaves out its orbital and dipolar parts, which can be as large, and isn't given as a value. It has hardly been tested at this nucleus, and may be several times off.", "Spin–orbit coupling is left out, which can move the gradients at and beside Au. In our tests it moved some heavy elements' by next to nothing, and Bi's in Bi₂Se₃ by over half.", "The gradients are those of the magnetic state, whose order, uneven filling of the orbitals or slight distortion can give a site a gradient or an asymmetry that the structure's symmetry forbids.", "Where the asymmetry is near 1, the signs and Vzz's axis say little.", "The line was fitted to shifts from −1.47 to +2.45 mm/s, so one outside that range may be further off."], "caution": "The crystal's structure or ground state is in some doubt; see the notes after the results.", "structure": {"cell": {"a": 12.884, "b": 10.273, "c": 8.804, "beta": 109.56}, "sites": [["Ba", "2a", 0, 0, 0], ["Ba", "2a", 0.004, 0, 0.506], ["Ba", "2a", 0.4948, 0, 0.9882], ["Ba", "2a", 0.5009, 0, 0.5117], ["Ba", "4b", 0.2295, 0.2428, 0.8649], ["Ba", "4b", 0.2407, 0.2446, 0.3706], ["Au", "2a", 0.2822, 0, 0.6392], ["Au", "2a", 0.2829, 0, 0.1437], ["Au", "4b", 0.4417, 0.2639, 0.7222], ["Zn", "2a", 0.783, 0, 0.1451], ["Zn", "2a", 0.797, 0, 0.6487]], "relaxed_in": "r²SCAN", "starting_structure": "a calculated one from the Alexandria database"}, "values": {"sites": {"Au1": {"isomer_shift_mm_per_s": null, "quadrupole_splitting_mm_per_s": -0.96, "Vzz_1e21_V_per_m2": -7.98, "asymmetry": 0.93, "Vzz_axis": "along b", "contact_hyperfine_field_T": null}, "Au2": {"isomer_shift_mm_per_s": null, "quadrupole_splitting_mm_per_s": 0.7, "Vzz_1e21_V_per_m2": 6.15, "asymmetry": 0.68, "Vzz_axis": "along b", "contact_hyperfine_field_T": null}, "Au3": {"isomer_shift_mm_per_s": null, "quadrupole_splitting_mm_per_s": -2.52, "Vzz_1e21_V_per_m2": -23.6, "asymmetry": 0.16, "Vzz_axis": "at 12° to its shortest bond (to Zn)", "contact_hyperfine_field_T": null}}}, "ground_state": {"method": "r²SCAN", "program": "dft", "energy_above_hull_meV_per_atom": 34, "magnetic_order": "ferromagnetic", "kind_of_order_is_decided_in_this_method": false}, "notes_on_the_results": {"notes": ["The parameters are for atoms at rest. Velocities are for the γ ray of 77.3 keV. The splitting has the sign of eQVzz, for the ground level's tabulated quadrupole moment Q of +547 mb (Stone, IAEA, INDC(NDS)-0833, 2021). A site's number counts its element's sites in the structure's order.", "At Au1 the isomer shift comes out as +7.43 mm/s.", "At Au1 the calculation gives a contact hyperfine field of +11.0 T, counted as positive along the crystal's net spin moment.", "At Au2 the isomer shift comes out as +7.80 mm/s.", "At Au2 the calculation gives a contact hyperfine field of +1.7 T, counted as positive along the crystal's net spin moment.", "At Au3 the isomer shift comes out as +6.75 mm/s.", "At Au3 the calculation gives a contact hyperfine field of −3.6 T, counted as positive along the crystal's net spin moment.", "The isomer shift is against a source in Pt, from the density at the nucleus by a straight line that is fitted to the measured shifts of 12 sites. It misses those by nearly a fifth of their range, so the shift isn't given as a value.", "The remaining notes are on the crystal's structure and ground state.", "The magnetic order is undecided, since no order with opposed spins was tried. DFT often gives a metal weak moments that the real one lacks, so this one's may not be real."]}, "run_times": {"this_property": ["r²SCAN single point with electric field gradients (14 atoms, 384 k-points, spin-polarised): 9.0 min on 16 vCPUs (Intel Xeon).", "r²SCAN single point with electric field gradients on a coarser k-mesh as a check (14 atoms, 180 k-points, spin-polarised): 6.7 min on 16 vCPUs (Intel Xeon).", "Together these used 4.2 vCPU-hours."]}}